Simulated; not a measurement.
{"formula": "KPb2Br5", "space_group": "I4/mcm", "property": "refractive index and optical absorption", "method": {"name": "r²SCAN+rVV10 by independent particles, moved to HSE06's gap, without excitons, local fields, phonons or spin–orbit coupling", "program": "dft", "known_error": "In our tests on 54 crystals with direct gaps over 1.2 eV, it missed the refractive index measured below the gap by 3% on average, while Abbe numbers were about a quarter too high, and absorption near the edge was often only half the measured."}, "notes": ["If p, d or f levels of Pb form a band edge, spin–orbit coupling mixes them, which can brighten a weak or forbidden transition, though not one that parity forbids, and can shrink the spread between polarisations.", "The onsets share the error of HSE06's gap. In our tests on ten halides of Tl or Pb, HSE06 without spin–orbit coupling missed the measured gap by 0.3 eV on average, either way.", "In our tests on five halides of Tl or Pb, HSE06's gap with the coupling was 0.4 to 1.0 eV narrower than the measured one.", "Coordinates of k are in the reciprocal axes of the conventional cell.", "The remaining notes are on the crystal's structure and ground state.", "Without spin–orbit coupling, the gap in r²SCAN+rVV10 of a halide of Tl or Pb is typically about 10% too narrow.", "With spin–orbit coupling a gap in r²SCAN+rVV10 is usually too narrow, so it needn't be nearer the real one than the gap without."], "caution": "Some of these results are doubtful; see the notes after them.", "structure": {"cell": {"a": 8.353, "c": 14.127}, "sites": [["K", "4a", 0, 0, 0.25], ["Pb", "8h", 0.1622, 0.6622, 0], ["Br", "4c", 0, 0, 0], ["Br", "16l", 0.156, 0.656, 0.3596]], "relaxed_in": "r²SCAN+rVV10", "starting_structure": "a calculated one from the Materials Cloud three-dimensional crystals database, as copied in the data set Massive Atomic Diversity"}, "values": {"refractive_index_at_long_wavelengths": 2.2, "electronic_permittivity": 4.85, "refractive_index_at_589_nm": 2.31, "refractive_index_at_589_nm_by_polarisation": {"across c": 2.33, "along c": 2.26}, "birefringence_at_long_wavelengths": 0.064, "birefringence_at_589_nm": 0.076, "abbe_number": 16, "onset_of_direct_absorption_at_1_per_μm_eV": 4.06, "onset_above_band_gap_eV": 0.28, "onset_of_direct_absorption_at_10_per_μm_eV": 4.24, "direct_absorption_at_589_nm_per_μm": 0, "efficiency_of_an_ideal_solar_cell_0.5_μm_thick_by_direct_absorption_percent": 0.0}, "measured": ["Measured on KPb2Br5 (monoclinic, P21/c): refractive index 2.191 (at 630 nm, middle principal value).", "Measured on KPb2Br5 (monoclinic, P21/c): refractive index 2.189 (at 630 nm, least principal value).", "Measured on KPb2Br5 (monoclinic, P21/c): refractive index 2.247 (at 630 nm, greatest principal value)."], "ground_state": {"method": "r²SCAN+rVV10", "program": "dft", "energy_above_hull_meV_per_atom": 0, "magnetic_order": "none"}, "notes_on_the_results": {"notes": ["Every transition is moved up by 0.47 eV, which makes the least direct gap 3.84 eV, as in HSE06. The band gap in HSE06 is 3.78 eV, and without phonons nothing is absorbed between the two.", "The transition across r²SCAN+rVV10's least direct gap, at the zone-boundary point k = (0, 0, 1), is forbidden or nearly so: its Kane energy 2|p|²/m is under 0.01 eV. The first transition at that point whose mean Kane energy is 1 eV or more lies 0.37 eV higher.", "Some polarisation reaches 1 per μm at 4.03 eV, and at 4.18 eV all of them do, a spread of 0.15 eV. By axis, it is first reached at 4.03 eV across c and 4.18 eV along c.", "Up to 11 eV, the mean ε₂, smoothed, has peaks of 12 at 5.2 eV and 4.4 at 9.6 eV.", "Spin–orbit coupling, which is left out, narrows the least direct gap by 0.60 eV, and may move the onsets by as much. A solar cell's efficiency could be far from this one."]}, "run_times": {"this_property": ["HSE06 single point with band energies (16 atoms, 16 k-points, bands at 3 k-points): 22 s on 16 vCPUs (AMD EPYC).", "r²SCAN+rVV10 single point with independent-particle optics, 2 runs (16 atoms, 32 k-points): 31 s (1 k-point for the optics, 36 empty bands) and 4.7 min (86 empty bands) on 4 vCPUs (AMD EPYC).", "Together these used 27 vCPU-minutes."]}}